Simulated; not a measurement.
{"step": "Ru(C2H5)Cp(CO)2* → Ru(C2H5)(CO)2* + (Cp)*", "covered_by": "(Cp)*, 2 in the cell, or 1.3 a nm²", "abbreviations": {"Cp": "cyclopentadienyl, C5H5"}, "face": "Ru(0001)", "about": "Part of a network of reactions for the thermal atomic layer deposition of Ru on itself. The slab was cut from the crystal at rev-vdW-DF2's lattice (a = 2.711, c = 4.276 Å), and is 6.4 Å thick, with its lowest 50% of atoms held. In rev-vdW-DF2's tests of this slab with Cl, CO and an adatom, a finer k-mesh than the energies' moved an energy of adsorption by up to 0.01 eV (0.5%), a wider cell (where the site was the same) by 0.01 eV (0.6%), and more held layers by 0.07 eV (3.3%), where the percentages are of those energies' mean size.", "method": "Plane-wave PAW DFT in our DFT code. rev-vdW-DF2 made the structures and vibrations, from starts that learned potentials proposed, and r²SCAN+rVV10, optB88-vdW and RPBE are single points on those structures. optB88-vdW is close kin to rev-vdW-DF2, so their agreement shows little. RPBE has no dispersion, so it binds large fragments too weakly, to the slab and to each other. A star marks what is adsorbed. Energies are electronic, with no zero-point energy unless they say so. PET-MAD ran with D3 dispersion. The slab is Ru100, with its lowest 50 atoms held, in a cell of 1.59 nm² by 25 Å, with a dipole correction. Its k-mesh is 2×2 shifted for structures and 3×3 shifted for energies, which are extrapolated from a Gaussian smearing of 0.2 eV. Each energy had a search for lower electronic states. rev-vdW-DF2's also tested for a magnet, and the other methods have spin only where it found one. In a bond or a structure the slab's atoms are marked (s) and the layer's (l), and z is from the slab's highest atom under the layer alone. Atoms count as bonded within 1.22 times the sum of their covalent radii plus 0.1 Å, and hollows of different stacking aren't told apart. Wavenumbers are with the slab held still, so by the reduced mass the stretch of a bond to one of its atoms is too low, by up to about half where that atom is much the lighter. The layer is held still too, so the stretch of a heavy atom's bond to one of its light atoms can be several times too low. The layer's copies are spectators, and whatever the equation names is added to them. Every structure has that same count, which stay whole on the slab but are arranged anew, and its energy is taken against the layer alone, as its own search arranged it, which needn't be the lowest way. What is added can squeeze the spectators into the rest of a small cell, which can cost more than on a wide face at this coverage. Only a metal atom that is added, bare or in a complex, may bond to spectators, and not if one of its ligands is their like. Any other bond to one counts as another species, and so as another step. Whether such a layer would form, or last at a process's temperature, isn't tested here. Each reactant and product is at its lowest found, in a cell of its own with the whole layer. But Ru(C2H5)Cp(CO)2* was sought by landing the free molecule, so a lower form may lie behind a barrier. A path may pass through such a form, and the values still count from the given one.", "the_layer_alone_in_rev-vdW-DF2": {"copies_by_their_bonds": {"C to 1 Ru (×5)": 2}}, "search": "The learned potential PET-MAD began 32 scans, tried tops in 128 further arrangements of the spectators, and refined the lowest. DFT tried 3 of its lowest paths, and a lower one may exist. Moves between sites, of the spectators too, are taken to be faster than the step.", "known_errors": ["Against 15 barriers of small molecules on Ru, Rh, Ir and NiAl, derived from measurements (three are those of functionals that match molecular beams, one of them RPBE), the mean absolute error was 0.41 eV (46% of the mean size) in rev-vdW-DF2, 0.50 (55%) in r²SCAN+rVV10, 0.35 (39%) in optB88-vdW and 0.16 (18%) in RPBE. On average rev-vdW-DF2 put the 7 from the gas 0.56 eV (77%) too low, the 5 splittings on the surface 0.29 eV (31%) too low and the 3 recombinations 0.28 eV (22%) too high. In rev-vdW-DF2, 29 differences between them of over 0.2 eV (0.87 on average) were 58% off, and 86% had the right sign. So rev-vdW-DF2 missed our pass mark (0.2 eV and 25%, with differences under 50% off and 85% right in sign). RPBE met it. Trends between faces are barely tested. No measured case had a halogen, a precursor or a large ligand, or was on Mo or a silicide.", "In all 26 whole reactions that were checked against tabulated enthalpies (of metal halides, carbonyls and RuO₄), all four methods put the way from the gaseous precursor to the film too far uphill, by a mean 1.6 to 1.9 eV a molecule (47% to 57% of the mean size). Their spread doesn't show this error, and how it's shared among the steps is unknown.", "That check is of clean faces. Among spectators only two values were checked, water's binding among O on Ru and CO's barrier to burning among O on Rh (with 0.44 of a layer, against the measured 0.5), and the mean absolute error was 0.18 eV (20% of the mean size) in rev-vdW-DF2, 0.33 (37%) in r²SCAN+rVV10, 0.18 (21%) in optB88-vdW and 0.27 (30%) in RPBE. These are too few for a pass.", "A lower arrangement may exist. A fragment that is no step's reactant has seldom had such a start.", "Of 161 random states and tops on covered faces, a search twice as long from another seed found one lower by over 0.1 eV for 29 (18%), by 1.12 eV at most, and only a higher one for 25. It found one for 1 of the 2 that had none.", "In 14 random cases with no spin in the narrower cells, VASP's r²SCAN+rVV10 gave the saddles' heights over their two ends within 0.008 eV of this program's on average (1.0% of their mean size), and 0.04 eV at worst."], "outcome": "On the lowest proposed path DFT found no saddle, and its products relaxed straight back to the reactants. The path may rise further, so the barrier is a lower bound for it. The top is no stationary point: DFT relaxed it with its reacting coordinates held where PET-MAD's path was highest, and with springs on any other bond within the adsorbate that was about to part.", "top_above_the_reactants_eV": {"covered": {"r²SCAN+rVV10": 0.14, "optB88-vdW": 0.28}, "clean": {"r²SCAN+rVV10": 0.6, "optB88-vdW": 0.54, "RPBE": 0.68}}, "top_above_the_free_molecule_eV": {"covered": {"rev-vdW-DF2": -2.56, "r²SCAN+rVV10": -3.09, "optB88-vdW": -2.42, "RPBE": 0.57, "range": "3.66 eV, 169% of their mean size (0.67 eV without RPBE)", "signs": "differ, but only by RPBE's"}, "clean": {"rev-vdW-DF2": -2.25, "r²SCAN+rVV10": -2.71, "optB88-vdW": -2.11, "RPBE": 0.33}}, "entrance": "PET-MAD pressed the molecule through the layer onto the slab and lifted it off in several ways, and DFT relaxed only the highest point of the lowest one or two, with the height of its centre held and springs that keep its bonds from stretching far, which can raise it. A point whose layer then moved by over 0.8 Å is passed over, so the easiest way in may be lower. It lay 3.2 Å from the slab, and at -0.36 eV against the free molecule in rev-vdW-DF2. So no clear barrier over the gas was seen, but the potential may hide one further in. The layer moved by up to 0.4 Å in that relaxation, so a point further in may lie higher.", "rates": {"about": "By transition-state theory, at kT/h over the highest in free energy of the top and the two sides, with no tunnelling, diffusion or count of equivalent paths. Where two fragments meet, a constant is per site, and is to be multiplied by both coverages. The adsorbate's atoms vibrate harmonically on a rigid slab, with imaginary modes and those under 50 cm⁻¹ raised to that, which understates the entropy of what is loosely bound. They leave out the layer's own vibrations and the entropy of its arrangements. The products apart have no energy here, so no rise to them is counted.", "°C": [200, 300, 400], "forward": {"rev-vdW-DF2_zero_point_change_to_the_top_eV": -0.15, "rev-vdW-DF2_prefactor_over_the_top_at_300_°C_per_s": "2.7e+12", "log10_rate_constant_per_s": {"rev-vdW-DF2": [12.1, 12.2, 12.3], "r²SCAN+rVV10": [12.4, 12.5, 12.6], "optB88-vdW": [11.0, 11.3, 11.5], "RPBE": [5.7, 7.0, 7.8], "range": [6.7, 5.5, 4.8], "range_without_RPBE": [1.4, 1.2, 1.1]}}, "from_the_gas": {"about": "Of an ideal gas that is trapped at every collision, and then either leaves or takes this step, on 15 sites a nm². It assumes a free way to where the path begins, which may be a ready hole in the layer, so the real chance may be orders of magnitude lower.", "collisions_per_site_and_s_at_10_Pa": [5100.0, 4600.0, 4300.0], "log10_chance_per_collision_if_the_way_in_is_free": {"rev-vdW-DF2": [0.0, 0.0, 0.0], "r²SCAN+rVV10": [0.0, 0.0, 0.0], "optB88-vdW": [0.0, 0.0, 0.0], "RPBE": [-11.3, -10.4, -9.8], "range": [11.3, 10.4, 9.8], "range_without_RPBE": [0.0, 0.0, 0.0]}}}, "in_rev-vdW-DF2": {"apart": {"Ru(C2H5)Cp(CO)2*": "Ru to 3 Ru; C to 2 Ru; O to 1 Ru (×2); C to 1 Ru"}, "along_the_path": {"before": {"eV_against_the_top_on_the_structures_mesh": -0.56, "parting_Ru1–C13_Å": 2.76, "bonded": "Ru to 3 Ru; C to 1 Ru (×5); C to 2 Ru; O to 1 Ru (×2); C to 3 Ru"}, "top": {"eV_against_the_top_on_the_structures_mesh": 0.0, "parting_Ru1–C13_Å": 2.4, "bonded": "Ru to 3 Ru; C to 1 Ru (×2); C to 2 Ru (×2); O to 1 Ru (×2); C to 3 Ru"}}, "at_the_top": {"bonds_to_the_slab_Å": {"Ru1–Ru(s)": [2.49, 2.72, 2.74], "C9–Ru(s)": [2.25], "C15–Ru(s)": [2.41], "C17–Ru(s)": [2.35, 2.46], "C19–Ru(s)": [2.15, 2.23], "O20–Ru(s)": [2.24], "C21–Ru(s)": [2.11, 2.23, 2.25], "O22–Ru(s)": [2.24]}, "own_bonds_Å": {"Ru1–C2": 2.16, "C2–C5": 1.52, "C9–C11": 1.42, "Ru1–C13": 2.4, "C11–C13": 1.41, "C13–C15": 1.45, "C9–C17": 1.47, "C15–C17": 1.45, "Ru1–C19": 1.96, "C19–O20": 1.24, "Ru1–C21": 2.01, "C21–O22": 1.26}, "bader_charge_e": -1.43, "bader_charges_e": {"Ru1": 0.56, "C2": -0.19, "C5": 0.03, "C9": -0.13, "C11": -0.04, "C13": -0.15, "C15": -0.12, "C17": -0.19, "C19": 0.47, "O20": -1.09, "C21": 0.36, "O22": -1.09}, "work_function_eV": {"the_layer_alone": 4.33, "with_it": 4.12}, "wavenumbers_cm-1": "48 69 84 91 106 108 114 130 142 173 180 198 223 234 248 259 287 293 311 350 398 411 431 458 511 532 553 582 661 695 724 780 792 837 880 891 909 933 974 990 1007 1036 1058 1142 1182 1220 1265 1298 1331 1349 1376 1390 1394 1405 1420 1472 2653 2865 2910 2924 2930 2970 3043 3057 3120 3126", "to_the_nearest_spectators_Å": ["O20–H(l) 2.35", "O22–H(l) 2.48"], "structure_Å": "Ru1 0.00 0.00 2.07; C2 1.06 1.01 3.65; H3 1.41 0.26 4.37; H4 0.30 1.62 4.16; C5 2.24 1.89 3.24; H6 1.94 2.65 2.50; H7 2.68 2.42 4.10; H8 3.05 1.30 2.77; C9 1.46 -4.06 2.13; H10 1.57 -5.14 2.28; C11 0.46 -3.29 2.77; H12 -0.50 -3.67 3.13; C13 0.94 -1.99 3.02; H14 0.58 -1.40 3.86; C15 2.27 -1.88 2.43; H16 3.01 -1.13 2.72; C17 2.60 -3.17 1.89; H18 3.66 -3.55 1.97; C19 -0.68 1.79 1.68; O20 -0.75 2.94 2.15; C21 -1.67 -0.96 1.49; O22 -2.64 -1.47 2.11; Ru(s) -1.75 0.79 0.11; Ru(s) -0.43 -1.62 -0.08; Ru(s) 0.98 0.77 -0.09; Ru(s) 0.91 -3.96 -0.05; Ru(s) 2.28 -1.59 0.04; Ru(s) 3.68 -3.93 -0.06; Ru(s) -0.43 3.16 -0.06; Ru(s) -3.16 -1.59 -0.07; H(l) 0.79 4.67 2.54; H(l) -3.77 0.69 2.52"}}, "notes": ["On the clean face, the reactants are still whole on both sides of the saddle, so it only changes how they're bound.", "The two faces' tops are bound in unlike ways, so their difference includes a change of path."], "run_times": ["a search for a fragment's layers with the learned potential PET-MAD (180 atoms): 3,117 s on 16 vCPUs (AMD EPYC).", "anneals by molecular dynamics, and relaxations with a learned potential, and not DFT (120 atoms): 111 s on one shared H100.", "relaxations with a learned potential, and not DFT (120 atoms): 2 s on one shared H100.", "rev-vdW-DF2 relaxation of a slab in our DFT code, 4 runs (120 atoms): 376 to 642 s each on 16 vCPUs (AMD EPYC).", "rev-vdW-DF2 single point on a slab in our DFT code, with a search for lower electronic states, 3 runs (120 to 142 atoms): 58 to 2,751 s each on 16 vCPUs (AMD EPYC, Intel Xeon).", "a search for a fragment's poses with the learned potential PET-MAD (122 atoms): 853 s on 16 vCPUs (AMD EPYC).", "a search for a step's saddles with the learned potential PET-MAD, 3 runs (122 to 142 atoms): 2,465 to 7,091 s each on 16 vCPUs (AMD EPYC, Intel Xeon).", "a search for a fragment's poses among spectators with the learned potential PET-MAD (142 atoms): 1,769 s on 16 vCPUs (AMD EPYC).", "rev-vdW-DF2 search for a saddle and its ends in our DFT code, with the learned potential PET-MAD choosing the steps (142 atoms): 24,443 s on 16 vCPUs (Intel Xeon).", "r²SCAN+rVV10 single point on a slab in our DFT code, with a search for lower electronic states, 2 runs (120 to 142 atoms): 296 to 625 s each on 16 vCPUs (AMD EPYC).", "optB88-vdW single point on a slab in our DFT code, with a search for lower electronic states, 2 runs (120 to 142 atoms): 95 to 173 s each on 16 vCPUs (AMD EPYC).", "RPBE single point on a slab in our DFT code, with a search for lower electronic states, 2 runs (120 to 142 atoms): 100 to 253 s each on 16 vCPUs (AMD EPYC, Intel Xeon).", "rev-vdW-DF2 force constants of an adsorbate by finite differences in our DFT code, 4 runs (142 atoms): 1,073 to 3,919 s each on 16 vCPUs (AMD EPYC, Intel Xeon)."]}